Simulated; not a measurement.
{"formula": "Pt5AgGe", "space_group": "P4/mmm", "property": "Bader charges", "method": {"name": "r²SCAN, with Bader's analysis of the density", "program": "our DFT code", "known_error": "In our tests on over 100 crystals, our DFT code's and VASP's mean charges of an element differed by 0.01 e in the median, and by about 0.3 e at most, in perchlorates, where our DFT code's match a calculation with all the electrons."}, "notes": ["Sites are numbered by element in the order of the structure's list, and are given only where an element's atoms differ by 0.05 e or more.", "A Bader charge is not an oxidation state: in a salt it's usually smaller, and in an alloy it also counts how the atoms share the space.", "Our own script averages the atoms' charges, and gives any maximum of the density on a bond between two like atoms of a non-metal or metalloid to those atoms.", "Electrons between the atoms, as in an electride, count as an atom's unless the density has a maximum there.", "The values leave out spin–orbit coupling."], "values": {"mean_charges_e": {"Pt": -0.25, "Ag": 0.36, "Ge": 0.87}, "charges_of_unlike_sites_e": {"Pt1": -0.18, "Pt2": -0.26}, "mean_basin_volumes_Å3": {"Pt": 17.7, "Ag": 13.6, "Ge": 10.9}}, "structure": {"cell": {"a": 3.931, "c": 7.296}, "sites": [["Pt", "1a", 0, 0, 0], ["Pt", "4i", 0, 0.5, 0.2841], ["Ag", "1c", 0.5, 0.5, 0], ["Ge", "1b", 0, 0, 0.5]], "relaxed_in": "r²SCAN", "starting_structure": "a calculated one from the Alexandria database"}, "ground_state": {"method": "r²SCAN", "program": "our DFT code", "energy_above_hull_meV_per_atom": 46, "magnetic_order": "none"}, "run_times": {"this_property": ["Our DFT code, r²SCAN single point with Bader charges (7 atoms, 810 k-points): 16 s on 4 vCPUs (AMD EPYC)."]}}